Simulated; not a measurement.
{"formula": "Zr2Ti2Co2In5", "space_group": "P2/m", "property": "Bader charges", "method": {"name": "r²SCAN, with Bader's analysis of the density", "program": "our DFT code", "known_error": "In our tests on over 100 crystals, our DFT code's and VASP's mean charges of an element differed by 0.01 e in the median, and by about 0.3 e at most, in perchlorates, where our DFT code's match a calculation with all the electrons."}, "notes": ["Sites are numbered by element in the order of the structure's list, and are given only where an element's atoms differ by 0.05 e or more.", "A Bader charge is not an oxidation state: in a salt it's usually smaller, and in an alloy it also counts how the atoms share the space.", "Our own script averages the atoms' charges, and gives any maximum of the density on a bond between two like atoms of a non-metal or metalloid to those atoms.", "Electrons between the atoms, as in an electride, count as an atom's unless the density has a maximum there.", "The remaining notes are on the crystal's structure and ground state.", "r²SCAN puts the magnetic metals Cr, Fe and Co too low in energy beside many of their compounds, so one that has been made can seem unstable, most of all where that element is among its competing phases.", "r²SCAN can give a metal moments that are too large, or that the real one lacks, and can choose the wrong order."], "values": {"mean_charges_e": {"Zr": 1.34, "Ti": 1.18, "Co": -1.3, "In": -0.49}, "charges_of_unlike_sites_e": {"In1": -0.43, "In2": -0.51, "In3": -0.5}, "mean_basin_volumes_Å3": {"Zr": 15.2, "Ti": 12.2, "Co": 16.9, "In": 24.3}}, "structure": {"cell": {"a": 7.399, "b": 3.177, "c": 8.99, "beta": 95.58}, "sites": [["Zr", "2m", 0.2954, 0, 0.5649], ["Ti", "2m", 0.3122, 0, 0.1612], ["Co", "2n", 0.4211, 0.5, 0.361], ["In", "1b", 0, 0.5, 0], ["In", "2n", 0.042, 0.5, 0.3272], ["In", "2n", 0.3528, 0.5, 0.8682]], "relaxed_in": "r²SCAN", "starting_structure": "a calculated one, made by putting other elements into a structure from the Materials Project or the Crystallography Open Database and relaxing it with the learned potential PET-OMat"}, "ground_state": {"method": "r²SCAN", "program": "our DFT code", "energy_above_hull_meV_per_atom": 41, "magnetic_order": "antiferromagnetic"}, "run_times": {"this_property": ["Our DFT code, r²SCAN single point with Bader charges (22 atoms, 234 k-points, spin-polarised): 1.8 min on 16 vCPUs (AMD EPYC)."]}}